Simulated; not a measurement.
{"pair": "B–Te", "atomic_numbers": [5, 52], "series": ["Short-range repulsion between B and another atom", "Short-range repulsion between Te and another atom"], "about": "The energy of two neutral atoms as they're pushed together, over that of the separate atoms in the same method. It sets how an ion scatters and slows in plasma etching, sputtering and implantation. Each value is that of the lowest electronic state found with the nuclei at rest. A real collision can be too fast to stay in that state, and can eject electrons, and in a solid the neighbours change the last few eV.", "method": "All-electron calculations in PySCF, spin-unrestricted, with scalar relativity (spin-free X2C), Gaussian nuclei, density fitting and no spin–orbit coupling. The basis is Dyall's uncontracted all-electron triple-zeta one, to which we added even-tempered diffuse functions, and d and f functions in its gaps. It has no counterpoise correction. Of the functionals, r²SCAN is the main one, and only ωB97M-V has a term for dispersion.", "search": "At each distance r²SCAN searched the spins and the numbers of filled σ, π, δ and φ orbitals, in the like double-zeta basis, with real orbitals and the symmetry C2v. It moved one electron at a time, tried the neighbouring distances' configurations and orbitals, and tried opposite spins on the two atoms. The other methods ranked up to twelve of its configurations within 2 eV of its lowest, in that basis. Its own lowest few and each of theirs were then run in the triple-zeta basis, where each method gives its lowest. They all start from r²SCAN's orbitals, so they can miss a state that it puts higher or lacks, as where Hartree–Fock would part the two spins further, or slide into another of the same symmetry. No solution's stability was tested, so one may be a saddle point, and too high. For each free atom, up to eight within 2 eV were run in every method. A d-block atom was also run from every high-spin filling of its s and d orbitals, and of their hybrids. Under about 100 eV, Hartree–Fock then made a like search of its own for the pair, and gives the lower of its two results. MP2 and CCSD(T) weren't run on that search's states.", "correlated_methods": "CCSD(T) is unrestricted MP2 in the triple-zeta basis, plus the difference between CCSD(T) and MP2 in the double-zeta one, without its highest empty orbitals. For the pair it's the lowest over the configurations that are lowest in r²SCAN, ωB97M-V or MP2. A run with an amplitude over 0.6 has broken down, and isn't counted, for the pair or for an atom. CCSD(T) also needs the same Hartree–Fock determinant in both bases. So under 100 eV it isn't given where a jump in the difference between their MP2 correlation energies suggests otherwise, as at about 0.2% of points. MP2 and CCSD(T) correlate the outer 29 of the 57 electrons, and are given only at distances where a gap still lies between those and the rest. In MP2 tests of four heavy pairs that freeze shallow shells, that raised the repulsion by up to 4% at 20 to 110 eV, and by up to 16% at a few eV.", "formulas": "ZBL, Kr–C and Molière aren't calculations of this pair. They're the general screened Coulomb formulas that simulators of sputtering and implantation use, with the last two on Firsov's screening length, as in SDTrimSP's manual (Mutzke et al., report IPP 2019-02).", "numerical_checks": "A sample of 89 pairs was searched again, about twice as widely. Atoms with open d shells are the hardest to search, and there is one such atom in 39 of those pairs, and two in 14. Of the sample's 1845 distances, the second search was over 0.05 eV lower at 5 (at worst by 0.08 eV, for Mg–La at 2.2 Å, or 4% of its energy of 2.11 eV), and the first at 4 (at worst by 0.12 eV, for Br–Zr at 2 Å, or 7.1% of its energy of -1.67 eV). At 24 test geometries of 12 pairs, a much finer grid, exact integrals on the same density, and dropping fewer nearly dependent functions each moved r²SCAN's repulsion by at most 0.004 eV, and at most 0.7%.", "lab_check": "This sort of pair hasn't been checked against measurements, which we have only for pairs of noble gases. Pairs of noble gases missed our check against 26 curves of 14 pairs, which were fitted to the scattering of fast beams between 1954 and 1974, and mostly come from one review (Leonas, Sov. Phys. Usp. 15, 266 (1973)). At the middles of those curves, from 0.4 to 78 eV, r²SCAN's closest approach is off by a mean 5.4% (the mark was 5%, the signed mean is +3.7% and the worst 13%), CCSD(T)'s by 5.4% and the ZBL formula's by 9.7%. In its changes between pairs, of a mean 0.61 Å, r²SCAN is off by 21% (the mark was a third), with the right sign in 219 of the 222 over 0.1 Å.", "free_atoms_in_r²SCAN": {"B": {"spin": 1, "highest_filled_level_eV": -4.58}, "Te": {"spin": 2, "highest_filled_level_eV": -5.5}}, "energies_eV": [{"distance_Å": 0.15, "r²SCAN": 8597.2, "LDA": 8588.3, "PBE0": 8595.6, "ωB97M-V": 8597.4, "Hartree–Fock": 8604.4, "MP2": 8598.7, "CCSD(T)": 8599.6, "ZBL": 8728.9, "Kr–C": 8494.9, "Molière": 8153.1}, {"distance_Å": 0.2, "r²SCAN": 5049.1, "LDA": 5040.4, "PBE0": 5048.3, "ωB97M-V": 5050.1, "Hartree–Fock": 5059.1, "MP2": 5052.5, "CCSD(T)": 5053.5, "ZBL": 5025.3, "Kr–C": 4897.1, "Molière": 4740.0}, {"distance_Å": 0.25, "r²SCAN": 3164.5, "LDA": 3157.1, "PBE0": 3163.9, "ωB97M-V": 3165.2, "Hartree–Fock": 3172.6, "MP2": 3166.4, "CCSD(T)": 3167.3, "ZBL": 3141.5, "Kr–C": 3079.7, "Molière": 3034.0}, {"distance_Å": 0.3, "r²SCAN": 2083.9, "LDA": 2077.3, "PBE0": 2083.4, "ωB97M-V": 2084.5, "Hartree–Fock": 2090.9, "MP2": 2084.8, "CCSD(T)": 2085.8, "ZBL": 2075.6, "Kr–C": 2048.8, "Molière": 2072.6}, {"distance_Å": 0.35, "r²SCAN": 1442.1, "LDA": 1435.9, "PBE0": 1441.7, "ωB97M-V": 1442.7, "Hartree–Fock": 1447.9, "MP2": 1442.7, "CCSD(T)": 1443.5, "ZBL": 1428.6, "Kr–C": 1418.1, "Molière": 1482.2}, {"distance_Å": 0.4, "r²SCAN": 1041.5, "LDA": 1035.9, "PBE0": 1041.0, "ωB97M-V": 1041.8, "Hartree–Fock": 1046.0, "MP2": 1041.4, "CCSD(T)": 1042.1, "ZBL": 1015.1, "Kr–C": 1011.4, "Molière": 1095.7}, {"distance_Å": 0.45, "r²SCAN": 773.4, "LDA": 768.2, "PBE0": 773.0, "ωB97M-V": 773.9, "Hartree–Fock": 778.0, "MP2": 773.6, "CCSD(T)": 774.3, "ZBL": 740.2, "Kr–C": 738.7, "Molière": 829.9}, {"distance_Å": 0.5, "r²SCAN": 582.5, "LDA": 577.5, "PBE0": 582.1, "ωB97M-V": 583.0, "Hartree–Fock": 587.1, "MP2": 582.6, "CCSD(T)": 583.4, "ZBL": 551.3, "Kr–C": 550.2, "Molière": 640.1}, {"distance_Å": 0.6, "r²SCAN": 336.8, "LDA": 332.7, "PBE0": 336.5, "ωB97M-V": 337.3, "Hartree–Fock": 340.8, "MP2": 336.5, "CCSD(T)": 337.4, "ZBL": 321.7, "Kr–C": 320.0, "Molière": 395.8}, {"distance_Å": 0.7, "r²SCAN": 201.6, "LDA": 198.2, "PBE0": 201.4, "ωB97M-V": 202.0, "Hartree–Fock": 204.9, "MP2": 201.0, "CCSD(T)": 201.9, "ZBL": 197.7, "Kr–C": 195.7, "Molière": 253.5}, {"distance_Å": 0.8, "r²SCAN": 125.5, "LDA": 122.7, "PBE0": 125.5, "ωB97M-V": 126.0, "Hartree–Fock": 128.9, "MP2": 125.1, "CCSD(T)": 126.0, "ZBL": 126.2, "Kr–C": 124.3, "Molière": 166.3}, {"distance_Å": 0.9, "r²SCAN": 80.85, "LDA": 78.43, "PBE0": 80.83, "ωB97M-V": 81.24, "Hartree–Fock": 84.1, "MP2": 80.39, "CCSD(T)": 81.23, "ZBL": 83.0, "Kr–C": 81.37, "Molière": 110.9}, {"distance_Å": 1.0, "r²SCAN": 52.73, "LDA": 50.58, "PBE0": 52.71, "ωB97M-V": 53.07, "Hartree–Fock": 55.76, "MP2": 52.26, "CCSD(T)": 53.04, "ZBL": 55.9, "Kr–C": 54.51, "Molière": 74.94}, {"distance_Å": 1.1, "r²SCAN": 33.84, "LDA": 31.92, "PBE0": 33.81, "ωB97M-V": 34.14, "Hartree–Fock": 36.65, "MP2": 33.39, "CCSD(T)": 34.12, "ZBL": 38.4, "Kr–C": 37.19, "Molière": 51.17}, {"distance_Å": 1.2, "r²SCAN": 20.69, "LDA": 18.99, "PBE0": 20.67, "ωB97M-V": 20.99, "Hartree–Fock": 23.29, "MP2": 20.29, "CCSD(T)": 20.98, "ZBL": 26.83, "Kr–C": 25.74, "Molière": 35.23}, {"distance_Å": 1.3, "r²SCAN": 11.53, "LDA": 10.03, "PBE0": 11.54, "ωB97M-V": 11.85, "Hartree–Fock": 13.95, "MP2": 11.2, "CCSD(T)": 11.84, "ZBL": 19.03, "Kr–C": 18.02, "Molière": 24.43}, {"distance_Å": 1.4, "r²SCAN": 5.289, "LDA": 3.966, "PBE0": 5.331, "ωB97M-V": 5.645, "Hartree–Fock": 7.556, "MP2": 5.03, "CCSD(T)": 5.627, "ZBL": 13.69, "Kr–C": 12.73, "Molière": 17.04}, {"distance_Å": 1.5, "r²SCAN": 1.162, "LDA": -0.017, "PBE0": 1.236, "ωB97M-V": 1.56, "Hartree–Fock": 3.321, "MP2": 0.989, "CCSD(T)": 1.524, "ZBL": 9.974, "Kr–C": 9.059, "Molière": 11.94}, {"distance_Å": 1.6, "r²SCAN": -1.454, "LDA": -2.523, "PBE0": -1.352, "ωB97M-V": -1.014, "Hartree–Fock": 0.629, "MP2": -1.533, "CCSD(T)": -1.066, "ZBL": 7.351, "Kr–C": 6.488, "Molière": 8.411}, {"distance_Å": 1.8, "r²SCAN": -3.842, "LDA": -4.775, "PBE0": -3.696, "ωB97M-V": -3.325, "Hartree–Fock": -1.83, "MP2": -3.723, "CCSD(T)": -3.413, "ZBL": 4.123, "Kr–C": 3.376, "Molière": 4.218}], "closest_approach": {"about": "The turning point of a head-on collision with that energy in the centre-of-mass frame, by interpolating each method's energies.", "values": [{"energy_eV": 1, "distance_Å": {"r²SCAN": 1.505, "LDA": 1.47, "PBE0": 1.507, "ωB97M-V": 1.518, "Hartree–Fock": 1.582, "MP2": 1.5, "CCSD(T)": 1.517, "ZBL": 2.351, "Kr–C": 2.184, "Molière": 2.228}, "formulas'_errors_in_%_of_r²SCAN's_distance": {"ZBL": 56.2, "Kr–C": 45.1, "Molière": 48.1}, "of_the_methods_but_Hartree–Fock": {"spread_in_%_of_r²SCAN's_distance": 3.2, "against_ZBL": "all stop the atoms closer together"}}, {"energy_eV": 3, "distance_Å": {"r²SCAN": 1.45, "LDA": 1.421, "PBE0": 1.451, "ωB97M-V": 1.459, "Hartree–Fock": 1.51, "MP2": 1.445, "CCSD(T)": 1.459, "ZBL": 1.916, "Kr–C": 1.837, "Molière": 1.9}, "formulas'_errors_in_%_of_r²SCAN's_distance": {"ZBL": 32.1, "Kr–C": 26.7, "Molière": 31.0}, "of_the_methods_but_Hartree–Fock": {"spread_in_%_of_r²SCAN's_distance": 2.7, "against_ZBL": "all stop the atoms closer together"}}, {"energy_eV": 10, "distance_Å": {"r²SCAN": 1.321, "LDA": 1.3, "PBE0": 1.321, "ωB97M-V": 1.326, "Hartree–Fock": 1.357, "MP2": 1.317, "CCSD(T)": 1.326, "ZBL": 1.499, "Kr–C": 1.471, "Molière": 1.55}, "formulas'_errors_in_%_of_r²SCAN's_distance": {"ZBL": 13.5, "Kr–C": 11.3, "Molière": 17.4}, "of_the_methods_but_Hartree–Fock": {"spread_in_%_of_r²SCAN's_distance": 1.9, "against_ZBL": "all stop the atoms closer together"}}, {"energy_eV": 30, "distance_Å": {"r²SCAN": 1.126, "LDA": 1.113, "PBE0": 1.125, "ωB97M-V": 1.128, "Hartree–Fock": 1.145, "MP2": 1.123, "CCSD(T)": 1.128, "ZBL": 1.168, "Kr–C": 1.158, "Molière": 1.244}, "formulas'_errors_in_%_of_r²SCAN's_distance": {"ZBL": 3.8, "Kr–C": 2.9, "Molière": 10.5}, "of_the_methods_but_Hartree–Fock": {"spread_in_%_of_r²SCAN's_distance": 1.3, "against_ZBL": "all stop the atoms closer together"}}, {"energy_eV": 100, "distance_Å": {"r²SCAN": 0.851, "LDA": 0.845, "PBE0": 0.851, "ωB97M-V": 0.852, "Hartree–Fock": 0.859, "MP2": 0.85, "CCSD(T)": 0.852, "ZBL": 0.855, "Kr–C": 0.851, "Molière": 0.926}, "formulas'_errors_in_%_of_r²SCAN's_distance": {"ZBL": 0.4, "Kr–C": -0.1, "Molière": 8.8}, "of_the_methods_but_Hartree–Fock": {"spread_in_%_of_r²SCAN's_distance": 0.8, "against_ZBL": "all stop the atoms closer together"}}, {"energy_eV": 300, "distance_Å": {"r²SCAN": 0.622, "LDA": 0.62, "PBE0": 0.622, "ωB97M-V": 0.622, "Hartree–Fock": 0.624, "MP2": 0.622, "CCSD(T)": 0.622, "ZBL": 0.614, "Kr–C": 0.613, "Molière": 0.661}, "formulas'_errors_in_%_of_r²SCAN's_distance": {"ZBL": -1.3, "Kr–C": -1.5, "Molière": 6.3}, "of_the_methods_but_Hartree–Fock": {"spread_in_%_of_r²SCAN's_distance": 0.5, "against_ZBL": "all stop the atoms farther apart"}}, {"energy_eV": 1000, "distance_Å": {"r²SCAN": 0.4066, "LDA": 0.4057, "PBE0": 0.4065, "ωB97M-V": 0.4067, "Hartree–Fock": 0.4073, "MP2": 0.4066, "CCSD(T)": 0.4067, "ZBL": 0.4023, "Kr–C": 0.4017, "Molière": 0.416}, "formulas'_errors_in_%_of_r²SCAN's_distance": {"ZBL": -1.1, "Kr–C": -1.2, "Molière": 2.3}, "of_the_methods_but_Hartree–Fock": {"spread_in_%_of_r²SCAN's_distance": 0.2, "against_ZBL": "all stop the atoms farther apart"}}, {"energy_eV": 3000, "distance_Å": {"r²SCAN": 0.2561, "LDA": 0.2558, "PBE0": 0.2561, "ωB97M-V": 0.2561, "Hartree–Fock": 0.2564, "MP2": 0.2562, "CCSD(T)": 0.2562, "ZBL": 0.2553, "Kr–C": 0.253, "Molière": 0.2514}, "formulas'_errors_in_%_of_r²SCAN's_distance": {"ZBL": -0.3, "Kr–C": -1.2, "Molière": -1.8}, "of_the_methods_but_Hartree–Fock": {"spread_in_%_of_r²SCAN's_distance": 0.1, "against_ZBL": "all stop the atoms farther apart"}}]}, "momentum_transfer_cross_section": {"about": "The classical scattering integral of 1 − cos θ over the impact area, at that energy in the centre-of-mass frame, by our own quadrature. A calculated curve counts only where it's positive, so the pair's attraction is left out. The nuclear stopping is the energy that the moving atom loses to one at rest, integrated over the impact area, and so is that area times half its loss in a head-on collision. It's for the elements' mean masses, and leaves out electronic stopping.", "values": [{"energy_eV": 100, "area_Å²": {"r²SCAN": 2.8, "LDA": 2.75, "PBE0": 2.8, "ωB97M-V": 2.81, "Hartree–Fock": 2.86, "MP2": 2.79, "CCSD(T)": 2.81, "ZBL": 2.8, "Kr–C": 2.78, "Molière": 3.27}, "formulas'_errors_in_%_of_r²SCAN's_area": {"ZBL": 0.2, "Kr–C": -0.8, "Molière": 16.8}, "nuclear_stopping": {"B on Te": {"energy_in_the_laboratory_eV": 108, "eV_Å²": {"r²SCAN": 43.7, "ZBL": 43.8}}, "Te on B": {"energy_in_the_laboratory_eV": 1280, "eV_Å²": {"r²SCAN": 516.0, "ZBL": 517.0}}}}, {"energy_eV": 300, "area_Å²": {"r²SCAN": 1.54, "LDA": 1.52, "PBE0": 1.54, "ωB97M-V": 1.54, "Hartree–Fock": 1.55, "MP2": 1.54, "CCSD(T)": 1.54, "ZBL": 1.51, "Kr–C": 1.5, "Molière": 1.77}, "formulas'_errors_in_%_of_r²SCAN's_area": {"ZBL": -2.2, "Kr–C": -2.7, "Molière": 15.1}, "nuclear_stopping": {"B on Te": {"energy_in_the_laboratory_eV": 325, "eV_Å²": {"r²SCAN": 72.1, "ZBL": 70.5}}, "Te on B": {"energy_in_the_laboratory_eV": 3841, "eV_Å²": {"r²SCAN": 851.0, "ZBL": 833.0}}}}, {"energy_eV": 1000, "area_Å²": {"r²SCAN": 0.709, "LDA": 0.705, "PBE0": 0.708, "ωB97M-V": 0.709, "Hartree–Fock": 0.712, "MP2": 0.709, "CCSD(T)": 0.709, "ZBL": 0.682, "Kr–C": 0.681, "Molière": 0.764}, "formulas'_errors_in_%_of_r²SCAN's_area": {"ZBL": -3.7, "Kr–C": -3.9, "Molière": 7.8}, "nuclear_stopping": {"B on Te": {"energy_in_the_laboratory_eV": 1085, "eV_Å²": {"r²SCAN": 111.0, "ZBL": 107.0}}, "Te on B": {"energy_in_the_laboratory_eV": 12804, "eV_Å²": {"r²SCAN": 1310.0, "ZBL": 1260.0}}}}, {"energy_eV": 3000, "area_Å²": {"r²SCAN": 0.298, "LDA": 0.297, "PBE0": 0.298, "ωB97M-V": 0.298, "Hartree–Fock": 0.299, "MP2": 0.298, "CCSD(T)": 0.298, "ZBL": 0.294, "Kr–C": 0.292, "Molière": 0.301}, "formulas'_errors_in_%_of_r²SCAN's_area": {"ZBL": -1.3, "Kr–C": -2.1, "Molière": 0.9}, "nuclear_stopping": {"B on Te": {"energy_in_the_laboratory_eV": 3254, "eV_Å²": {"r²SCAN": 140.0, "ZBL": 138.0}}, "Te on B": {"energy_in_the_laboratory_eV": 38412, "eV_Å²": {"r²SCAN": 1650.0, "ZBL": 1630.0}}}}]}, "electronic_states": {"about": "In r²SCAN. The screening is the energy as a share of the bare nuclei's repulsion. The spin is the excess of electrons with one spin over those with the other, or 2S. Where S² is well over S(S + 1), the determinant mixes several spin states, and its spin needn't be the true ground state's. Other methods' spins are given where their lowest configuration's differs. A dipole is positive if the second atom's end is. The next configuration's energy is over the lowest's, and is given only where one that was run lies within 1 eV. It has to differ in its numbers of σ, π, δ or φ electrons, or of doubly filled orbitals.", "values": [{"distance_Å": 0.15, "screening": 0.344, "electrons": "25 σ, 24 π, 8 δ", "spin": 1, "S²": 0.75, "highest_filled_level_eV": -2.22, "dipole_D": 3.61, "next_configuration_eV": 0.13, "starts_tried": 7}, {"distance_Å": 0.2, "screening": 0.27, "electrons": "24 σ, 25 π, 8 δ", "spin": 1, "S²": 0.75, "highest_filled_level_eV": -1.33, "dipole_D": -1.54, "starts_tried": 8}, {"distance_Å": 0.25, "screening": 0.211, "electrons": "24 σ, 25 π, 8 δ", "spin": 1, "S²": 0.75, "highest_filled_level_eV": -2.16, "dipole_D": -1.34, "starts_tried": 6}, {"distance_Å": 0.3, "screening": 0.167, "electrons": "24 σ, 25 π, 8 δ", "spin": 1, "S²": 0.75, "highest_filled_level_eV": -2.07, "dipole_D": -1.63, "starts_tried": 6}, {"distance_Å": 0.35, "screening": 0.135, "electrons": "24 σ, 25 π, 8 δ", "spin": 1, "S²": 0.75, "highest_filled_level_eV": -1.33, "dipole_D": -2.49, "starts_tried": 8}, {"distance_Å": 0.4, "screening": 0.111, "electrons": "25 σ, 24 π, 8 δ", "spin": 1, "S²": 0.75, "highest_filled_level_eV": -2.53, "dipole_D": 4.05, "next_configuration_eV": 0.78, "starts_tried": 8}, {"distance_Å": 0.45, "screening": 0.093, "electrons": "25 σ, 24 π, 8 δ", "spin": 1, "S²": 0.75, "highest_filled_level_eV": -2.67, "dipole_D": 3.65, "starts_tried": 8}, {"distance_Å": 0.5, "screening": 0.0778, "electrons": "25 σ, 24 π, 8 δ", "spin": 1, "S²": 0.75, "highest_filled_level_eV": -2.58, "dipole_D": 3.49, "starts_tried": 8}, {"distance_Å": 0.6, "screening": 0.054, "electrons": "25 σ, 24 π, 8 δ", "spin": 1, "S²": 0.75, "highest_filled_level_eV": -2.21, "dipole_D": 3.54, "starts_tried": 8}, {"distance_Å": 0.7, "screening": 0.0377, "electrons": "25 σ, 24 π, 8 δ", "spin": 1, "S²": 0.75, "highest_filled_level_eV": -1.89, "dipole_D": -1.07, "next_configuration_eV": 0.28, "starts_tried": 8}, {"distance_Å": 0.8, "screening": 0.0268, "electrons": "25 σ, 24 π, 8 δ", "spin": 1, "S²": 0.75, "highest_filled_level_eV": -1.94, "dipole_D": -0.92, "next_configuration_eV": 0.27, "starts_tried": 8}, {"distance_Å": 0.9, "screening": 0.0194, "electrons": "25 σ, 24 π, 8 δ", "spin": 1, "S²": 0.75, "highest_filled_level_eV": -2.31, "dipole_D": 0.38, "next_configuration_eV": 0.65, "starts_tried": 6}, {"distance_Å": 1.0, "screening": 0.0141, "electrons": "25 σ, 24 π, 8 δ", "spin": 1, "S²": 0.76, "highest_filled_level_eV": -3.0, "dipole_D": 1.29, "starts_tried": 6}, {"distance_Å": 1.1, "screening": 0.00994, "electrons": "25 σ, 24 π, 8 δ", "spin": 1, "S²": 0.76, "highest_filled_level_eV": -3.88, "dipole_D": 1.49, "starts_tried": 6}, {"distance_Å": 1.2, "screening": 0.00663, "electrons": "25 σ, 24 π, 8 δ", "spin": 1, "S²": 0.76, "highest_filled_level_eV": -4.71, "dipole_D": 1.39, "starts_tried": 6}, {"distance_Å": 1.3, "screening": 0.004, "electrons": "25 σ, 24 π, 8 δ", "spin": 1, "S²": 0.76, "highest_filled_level_eV": -5.36, "dipole_D": 1.25, "starts_tried": 5}, {"distance_Å": 1.4, "screening": 0.00198, "electrons": "25 σ, 24 π, 8 δ", "spin": 1, "S²": 0.76, "highest_filled_level_eV": -5.83, "dipole_D": 1.11, "starts_tried": 5}, {"distance_Å": 1.5, "screening": 0.000466, "electrons": "25 σ, 24 π, 8 δ", "spin": 1, "S²": 0.77, "highest_filled_level_eV": -6.19, "dipole_D": 0.96, "starts_tried": 5}, {"distance_Å": 1.6, "screening": -0.000621, "electrons": "25 σ, 24 π, 8 δ", "spin": 1, "S²": 0.77, "highest_filled_level_eV": -6.48, "dipole_D": 0.8, "starts_tried": 5}, {"distance_Å": 1.8, "screening": -0.00185, "electrons": "25 σ, 24 π, 8 δ", "spin": 1, "S²": 0.78, "highest_filled_level_eV": -6.92, "dipole_D": 0.42, "starts_tried": 6}]}, "convergence_with_the_basis": [{"distance_Å": 0.25, "r²SCAN_eV": {"double_zeta": 3170.7, "triple_zeta": 3164.5, "quadruple_zeta": 3163.3}, "triple_over_quadruple_in_%": 0.0}, {"distance_Å": 0.6, "r²SCAN_eV": {"double_zeta": 340.1, "triple_zeta": 336.8, "quadruple_zeta": 336.5}, "triple_over_quadruple_in_%": 0.1}, {"distance_Å": 1.1, "r²SCAN_eV": {"double_zeta": 34.41, "triple_zeta": 33.84, "quadruple_zeta": 33.75}, "triple_over_quadruple_in_%": 0.3}, {"distance_Å": 1.4, "r²SCAN_eV": {"double_zeta": 5.523, "triple_zeta": 5.289, "quadruple_zeta": 5.262}, "triple_over_quadruple_in_%": 0.5}], "against_VASP": {"about": "How close VASP's PAW files can come. These are other runs than those above: r²SCAN without spin and with Fermi smearing of 0.3 eV, for the pair and its atoms, so that both codes treat spin and occupations alike. The values are free energies. VASP had its PBE-made files, a cubic box of 11 Å and the stated cutoff. Its error is against PySCF with all electrons, and includes those of its frozen cores, its overlapping spheres, its cutoff and its box, and that of PySCF's basis. The box's reached 3.5% in tests with Cs, at 3 eV. VASP's error is given as a percentage only where the all-electron repulsion is over 3 eV. A null is a run that didn't converge or finish, as VASP's may not where its spheres overlap far.", "values": [{"distance_Å": 0.7, "all_electrons_eV": 201.2, "VASP_eV": {"B and Te at 400 eV": 128.8, "B_h_GW and Te_sv_GW at 900 eV": 155.6}, "error_in_%": {"B and Te at 400 eV": -36.0, "B_h_GW and Te_sv_GW at 900 eV": -22.7}}, {"distance_Å": 0.8, "all_electrons_eV": 125.3, "VASP_eV": {"B and Te at 400 eV": 95.45, "B_h_GW and Te_sv_GW at 900 eV": 104.5}, "error_in_%": {"B and Te at 400 eV": -23.8, "B_h_GW and Te_sv_GW at 900 eV": -16.6}}, {"distance_Å": 0.9, "all_electrons_eV": 80.76, "VASP_eV": {"B and Te at 400 eV": 69.75, "B_h_GW and Te_sv_GW at 900 eV": 72.77}, "error_in_%": {"B and Te at 400 eV": -13.6, "B_h_GW and Te_sv_GW at 900 eV": -9.9}}, {"distance_Å": 1.0, "all_electrons_eV": 52.78, "VASP_eV": {"B and Te at 400 eV": 49.44, "B_h_GW and Te_sv_GW at 900 eV": 50.54}, "error_in_%": {"B and Te at 400 eV": -6.3, "B_h_GW and Te_sv_GW at 900 eV": -4.3}}, {"distance_Å": 1.1, "all_electrons_eV": 34.01, "VASP_eV": {"B and Te at 400 eV": 33.44, "B_h_GW and Te_sv_GW at 900 eV": 33.65}, "error_in_%": {"B and Te at 400 eV": -1.7, "B_h_GW and Te_sv_GW at 900 eV": -1.0}}, {"distance_Å": 1.2, "all_electrons_eV": 20.97, "VASP_eV": {"B and Te at 400 eV": 21.18, "B_h_GW and Te_sv_GW at 900 eV": 20.95}, "error_in_%": {"B and Te at 400 eV": 1.0, "B_h_GW and Te_sv_GW at 900 eV": -0.1}}, {"distance_Å": 1.3, "all_electrons_eV": 11.89, "VASP_eV": {"B and Te at 400 eV": 12.19, "B_h_GW and Te_sv_GW at 900 eV": 11.88}, "error_in_%": {"B and Te at 400 eV": 2.5, "B_h_GW and Te_sv_GW at 900 eV": -0.1}}, {"distance_Å": 1.4, "all_electrons_eV": 5.695, "VASP_eV": {"B and Te at 400 eV": 5.912, "B_h_GW and Te_sv_GW at 900 eV": 5.674}, "error_in_%": {"B and Te at 400 eV": 3.8, "B_h_GW and Te_sv_GW at 900 eV": -0.4}}, {"distance_Å": 1.5, "all_electrons_eV": 1.591, "VASP_eV": {"B and Te at 400 eV": 1.721, "B_h_GW and Te_sv_GW at 900 eV": 1.569}}, {"distance_Å": 1.6, "all_electrons_eV": -1.021, "VASP_eV": {"B and Te at 400 eV": -0.951, "B_h_GW and Te_sv_GW at 900 eV": -1.038}}, {"distance_Å": 1.8, "all_electrons_eV": -3.449, "VASP_eV": {"B and Te at 400 eV": -3.442, "B_h_GW and Te_sv_GW at 900 eV": -3.458}}]}, "run_times": ["a free atom's levels in PySCF, in r²SCAN and then Hartree–Fock, to choose its frozen core, 2 runs (1 atoms): 2 to 5 s each on 16 vCPUs (AMD EPYC).", "all-electron runs of a free atom in PySCF: a search of its configurations in r²SCAN, and then LDA, PBE0, ωB97M-V, Hartree–Fock, MP2 and CCSD(T), 2 runs (1 atoms): 6 to 182 s each on 16 vCPUs (AMD EPYC).", "all-electron runs of the pair at each distance in PySCF: a search of its configurations in r²SCAN, and then LDA, PBE0, ωB97M-V, Hartree–Fock, MP2 and CCSD(T) (2 atoms): 2,184 s on 32 vCPUs (AMD EPYC).", "a search of the pair's configurations, in all-electron Hartree–Fock in PySCF (2 atoms): 263 s on 16 vCPUs (AMD EPYC).", "all-electron r²SCAN single points without spin in PySCF, of the pair and its atoms (2 atoms): 53 s on 16 vCPUs (AMD EPYC)."]}